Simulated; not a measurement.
{"title": "Cl* + H* → HCl(g), at the two atoms of one dimer (Si–Cl and Si–H) on otherwise H-covered Si(001)-2×1, with one C atom just under the site", "sort": "recombinative desorption", "process": "epitaxy on Si from the vapour, or its doping, pretreatment or contamination", "equation": "Cl* + H* → HCl(g)", "surface": "H-covered Si(001)-2×1, with one C atom just under the site: rows of dimers, eight to a cell. Each dangling bond bears H, except at the reacting site. The site is the two atoms of one dimer (Si and Si), of which the first bears Cl and the second H. In the equation, * marks a group on the surface.", "series": [{"series": "recombinative desorption, as a guest atom changes (reaction: Cl* + H* → HCl(g); crystal: Si; face: (001)-2×1; cover of the other sites: H; at the two atoms of one dimer (Si–Cl and Si–H))", "what_changes": "a guest atom", "here": "with one C atom just under the site"}, {"series": "recombinative desorption, as the reaction changes (crystal: Si; face: (001)-2×1; cover of the other sites: H; site: the two atoms of one dimer; a guest atom: with one C atom just under the site)", "what_changes": "the reaction", "here": "Cl* + H* → HCl(g), at the two atoms of one dimer (Si–Cl and Si–H)"}, {"series": "recombinative desorption, as the cover of the other sites changes (reaction: Cl* + H* → HCl(g); crystal: Si; face: (001)-2×1; a guest atom: with one C atom just under the site; at the two atoms of one dimer (Si–Cl and Si–H))", "what_changes": "the cover of the other sites", "here": "H"}, {"series": "recombinative desorption, as the site changes (reaction: Cl* + H* → HCl(g); crystal: Si; face: (001)-2×1; cover of the other sites: H; a guest atom: with one C atom just under the site)", "what_changes": "the site", "here": "at the two atoms of one dimer (Si–Cl and Si–H)"}], "method": {"slab": "The slab has 7 atomic layers, and was built at the bulk's r²SCAN+rVV10 lattice constants. Its lowest two layers are held, as is the underside's ending of H. The top's reconstruction and cover were chosen, and weren't tested against others. For this record DFT relaxed all but the 64 held atoms of the slab's 160 (Si₁₁₁CH₄₇Cl), in a periodic cell of 15.37 by 15.37 Å at 90° (2.36 nm²) that is 25 Å high.", "dft": "Plane-wave PAW DFT in our DFT code, with a cutoff of 510 eV (around which the plane waves fade out), the single k-point (0.25, 0.25), Gaussian smearing of 0.02 eV and a dipole correction. Each gas is one molecule in a box, at the same cutoff. Structures were converged on r²SCAN+rVV10's own forces, to 0.03 eV/Å unless a doubt says otherwise, by our optimiser, in which a learned potential only chooses the next point. Each energy is then a single point with a search for lower electronic states, magnetic ones included. The values in HSE06-D3(BJ), rev-vdW-DF2 and RPBE are such single points on r²SCAN+rVV10's structures, and not those methods' own minima or saddles. RPBE has no dispersion term, so can put a state that dispersion binds, as it does a large adsorbed molecule, far too high.", "search": "Paths were searched with the potential PET-MAD (PET-MAD-S 1.6, learned from r²SCAN without spin), with D3(BJ) added. From 3 choices of reacting atoms it relaxed 95 poses with the bonds half made, tried to climb from 3 of them to saddles, and drove the bonds from 10 other starts, and found 11 paths, repeats included. 2 of the lowest paths were then tried in DFT. The record gives one that runs downhill from the gas if there is one, and otherwise the lowest, preferring those without side reactions. A lower path, or another reaction altogether, may exist.", "clusters": "A value “on a cluster” is the slab's in HSE06-D3(BJ), plus the named method's less HSE06-D3(BJ)'s on CH15ClSi9, which is cut from each structure around the reacting atoms, with H on its 14 cut bonds. A gas is its own cluster. Those runs are our DFT code's, all-electron and scalar-relativistic, with the functionals in x2c-TZVPPall with added diffuse functions, and with no counterpoise correction. CCSD(T) is on restricted Hartree–Fock orbitals, with a frozen core and frozen natural orbitals, in x2c-TZVPPall, and MP2 adds the step to x2c-QZVPPall with diffuse functions, without extrapolating. Whatever the cluster leaves out, such as most of a molecule's binding by dispersion, stays the hybrid's. As a test of the cut, the change from r²SCAN+rVV10 to HSE06-D3(BJ) in the reaction energy differs by 0.02 eV between cluster and slab, or 1% of that value.", "zero_point_terms": "They are harmonic, from the vibrations of 8 atoms at and around the reacting bonds, with all the others held. Each is for r²SCAN+rVV10's own states, and needn't suit a method whose value is between others."}, "known_errors": ["This sort of step missed our check against measurements. Against 6 measured barriers to the desorption of H₂ from Si, Ge and diamond, and of HCl and HBr from Ge, with zero-point terms added and the lowest of our mechanisms for each, r²SCAN+rVV10 was off by 0.33 eV on average (15% of their mean size), and too high in 4. On the same structures the error was 0.34 eV (15%) in HSE06-D3(BJ), 0.43 eV (19%) in rev-vdW-DF2, 0.49 eV (21%) in RPBE. Of 8 differences over 0.3 eV between those cases, r²SCAN+rVV10 had the right sign in 8, and was off by 0.63 eV (39%) on average. Most of the references rest on desorption peaks with an assumed prefactor, and are uncertain by about 15%. The largest misses, on diamond, are each for one mechanism. ", "In 94 random steps of this kind, a second search with two to four times the tries found a path more than 0.1 eV lower, or one with no barrier, in 6, where barriers averaged 1.0 eV. Six slower ones hadn't ended, and neither search can find a mechanism that wasn't among its routes.", "On our structures, mostly of non-metals, VASP's single points repeated 133 of r²SCAN+rVV10's barriers to 0.008 eV on average (1% of their mean size), and 159 reaction energies to 0.012 eV (1%). A finer k-mesh moved such values by under 0.01 eV on average (under 1%), and by 0.17 eV at most.", "Energies are electronic ones, extrapolated to no smearing, with no zero-point, thermal or entropy terms and no spin–orbit coupling. They hold for this slab and coverage, and the slab's size wasn't varied for this case."], "reacting_bonds": {"site_and_mechanism": "the two groups join and leave", "bonds_to_form": ["Cl160–H159"], "bonds_to_break": ["Si12–H159"], "pairs_that_the_search_drew_together": ["Si11–H159"], "bonds_free_to_break_or_stay": ["Si11–Cl160"]}, "outcome": "No saddle was found. The path rose to a shallow minimum 2.87 eV above its start. So as far as it was followed, the step needs only the rise to the products apart. The rest of the way to the gas wasn't calculated.", "values": [{"quantity": "rise with no saddle", "definition": "The energy of the products apart less that of the surface before the step. r²SCAN+rVV10 found no saddle on the way. The other methods didn't test for one.", "eV": {"r²SCAN+rVV10": 3.16, "CCSD(T) on a cluster": 3.14, "HSE06-D3(BJ)": 3.16, "rev-vdW-DF2": 2.9, "RPBE": 2.49, "ωB97M-V on a cluster": 3.24}, "agreement": "The slab's 3 methods with dispersion span 0.26 eV, or 8% of r²SCAN+rVV10's value.", "zero_point_term_to_add_eV": {"r²SCAN+rVV10": -0.08}}, {"quantity": "reaction energy", "definition": "The energy of the products apart less that of the surface before the step. It's negative where the step releases energy. The surface after is the lowest of 3 relaxed forms.", "eV": {"r²SCAN+rVV10": 3.16, "CCSD(T) on a cluster": 3.14, "HSE06-D3(BJ)": 3.16, "rev-vdW-DF2": 2.9, "RPBE": 2.49, "ωB97M-V on a cluster": 3.24}, "agreement": "The slab's 3 methods with dispersion agree on the sign, and span 0.26 eV, or 8% of r²SCAN+rVV10's value. RPBE, without dispersion, has the same sign as r²SCAN+rVV10.", "zero_point_term_to_add_eV": {"r²SCAN+rVV10": -0.08}}, {"quantity": "reaction energy before anything leaves", "definition": "The energy of the path's end less that of the surface before the step.", "eV": {"r²SCAN+rVV10": 2.87, "CCSD(T) on a cluster": 2.96, "HSE06-D3(BJ)": 2.83, "rev-vdW-DF2": 2.62, "RPBE": 2.43, "ωB97M-V on a cluster": 3.01}, "agreement": "The slab's 3 methods with dispersion agree on the sign, and span 0.25 eV, or 9% of r²SCAN+rVV10's value. RPBE, without dispersion, has the same sign as r²SCAN+rVV10.", "zero_point_term_to_add_eV": {"r²SCAN+rVV10": -0.06}}, {"quantity": "desorption energy of what leaves", "definition": "The energy of the products apart less that of the path's end. It includes the surface's relaxation afterwards, and no barrier to it was searched for.", "eV": {"r²SCAN+rVV10": 0.29, "CCSD(T) on a cluster": 0.18, "HSE06-D3(BJ)": 0.33, "rev-vdW-DF2": 0.28, "RPBE": 0.06, "ωB97M-V on a cluster": 0.23}, "agreement": "The slab's 3 methods with dispersion agree on the sign, and span 0.05 eV, or 17% of r²SCAN+rVV10's value. RPBE, without dispersion, has the same sign as r²SCAN+rVV10.", "zero_point_term_to_add_eV": {"r²SCAN+rVV10": -0.02}}], "states": {"about": "All of these are r²SCAN+rVV10's, unless a key names another method. An atom's number is its place in the cell, and a bonded neighbour is any atom within about 1.3 times the sum of the covalent radii, which at a saddle can be a mere contact. Energies count from the surface before the step, with any arriving gas far away. Stiff vibrations are the harmonic ones above 1300 cm⁻¹, of the atoms around the reacting bonds alone. Bader's charges are left out where their basins were doubtful, and on a slab with covalent bonds between like atoms, where their signs can mislead. Löwdin's are on another scale, and are too positive by the electrons that their orbitals miss, as their mean shows. A slab's gap and edges are those of the whole thin slab at its k-points, surface states and underside included, so they aren't the material's own. Those points omit Γ, so they can overstate even the slab's gap, and serve only to compare states. Where a molecule has no bound empty level, its LUMO is a state of its box. The dipole is the whole cell's, and is positive where its positive end is on top.", "in_order": [{"state": "the surface before the step", "is": "a minimum", "energy_eV": 0.0, "lengths_Å": {"Cl160–H159": 3.76, "Si12–H159": 1.49, "Si11–H159": 3.27, "Si11–Cl160": 2.09}, "stiff_vibrations_per_cm": [2162], "bonded_neighbours_Å": {"Si11": "C23 1.95, Cl160 2.09, Si27 2.39, Si12 2.43", "Si12": "H159 1.49, Si24 2.33, Si28 2.38, Si11 2.43", "H159": "Si12 1.49", "Cl160": "Si11 2.09"}, "loewdin_charges_e": {"Si11": 0.6, "Si12": 0.13, "H159": -0.04, "Cl160": -0.25, "mean of all atoms": 0.04}, "gap_eV": {"r²SCAN+rVV10": 1.82, "HSE06-D3(BJ)": 2.29}, "band_edges_from_the_vacuum_eV": {"r²SCAN+rVV10": {"highest_filled": -5.43, "lowest_empty": -3.61}, "HSE06-D3(BJ)": {"highest_filled": -5.69, "lowest_empty": -3.4}}, "dipole_e_Å": 0.1}, {"state": "the path's start", "is": "a minimum", "energy_eV": 0.0, "lengths_Å": {"Cl160–H159": 3.77, "Si12–H159": 1.49, "Si11–H159": 3.27, "Si11–Cl160": 2.09}}, {"state": "the path's end", "is": "a minimum", "energy_eV": 2.87, "lengths_Å": {"Cl160–H159": 1.33, "Si12–H159": 2.25, "Si11–H159": 3.32, "Si11–Cl160": 4.22}, "stiff_vibrations_per_cm": [2178], "bonded_neighbours_Å": {"Si11": "C23 1.92, Si12 2.33, Si27 2.37", "Si12": "Si11 2.33, Si24 2.35, Si28 2.39", "H159": "Cl160 1.33", "Cl160": "H159 1.33"}, "loewdin_charges_e": {"Si11": 0.51, "Si12": -0.17, "H159": 0.2, "Cl160": -0.25, "mean of all atoms": 0.04}, "gap_eV": {"r²SCAN+rVV10": 1.15, "HSE06-D3(BJ)": 1.54}, "dipole_e_Å": -0.17}, {"state": "the surface after the step", "is": "a minimum", "bonded_neighbours_Å": {"Si11": "C23 1.93, Si12 2.31, Si27 2.37", "Si12": "Si11 2.31, Si24 2.36, Si28 2.39"}, "loewdin_charges_e": {"Si11": 0.48, "Si12": -0.15, "mean of all atoms": 0.04}, "gap_eV": {"r²SCAN+rVV10": 1.12, "HSE06-D3(BJ)": 1.5}, "band_edges_from_the_vacuum_eV": {"r²SCAN+rVV10": {"highest_filled": -5.07, "lowest_empty": -3.94}, "HSE06-D3(BJ)": {"highest_filled": -5.24, "lowest_empty": -3.74}}, "dipole_e_Å": 0.13}, {"state": "the leaving gas", "is": "a molecule of HCl", "lengths_Å": {"Cl160–H159": 1.28}, "stiff_vibrations_per_cm": [2968], "bonded_neighbours_Å": {"H159": "Cl160 1.28", "Cl160": "H159 1.28"}, "loewdin_charges_e": {"H159": 0.28, "Cl160": -0.19, "mean of all atoms": 0.05}, "homo_lumo_gap_eV": {"r²SCAN+rVV10": 7.77, "HSE06-D3(BJ)": 8.29}}]}, "structures": {"about": "Positions in Å of the reacting groups and the atoms that hold them, with the vacuum along +z. The slab is periodic in its plane, so two bonded atoms may be printed a cell apart. The minima and saddles are r²SCAN+rVV10's.", "the path's start": "Si11 8.26 7.36 14.58; Si12 10.66 7.61 14.91; C23 7.89 5.77 13.51; Si24 11.40 5.76 13.69; Si27 7.75 9.52 13.68; Si28 11.37 9.57 13.78; H159 10.99 7.59 16.36; Cl160 7.25 7.21 16.40", "the path's end": "Si11 8.58 7.42 14.18; Si12 10.73 7.58 15.05; C23 7.92 5.77 13.47; Si24 11.41 5.78 13.70; Si27 7.71 9.58 13.73; Si28 11.35 9.53 13.81; H159 10.00 8.39 17.02; Cl160 9.41 9.12 17.96"}, "run_times": ["relaxations with the learned potential PET-MAD and D3(BJ) (160 atoms): 42 s on 8 vCPUs (AMD EPYC).", "search for the step's paths with the learned potential PET-MAD and D3(BJ) (160 atoms): 2,094 s on 16 vCPUs (AMD EPYC).", "r²SCAN+rVV10 relaxation in our DFT code, with the learned potential PET-MAD choosing the steps, 4 runs (158 to 160 atoms): 50 to 77 s each on 16 vCPUs (AMD EPYC).", "r²SCAN+rVV10 single point in our DFT code, with a search for lower electronic states, 7 runs (158 to 160 atoms): 142 to 400 s each on 16 vCPUs (AMD EPYC).", "r²SCAN+rVV10 search for saddles and their ends in our DFT code, with the learned potential PET-MAD choosing the steps (160 atoms): 3,242 s on 16 vCPUs (AMD EPYC).", "r²SCAN+rVV10 relaxation of a molecule in our DFT code, with the learned potential PET-MAD choosing the steps (2 atoms): 26 s on 8 vCPUs (AMD EPYC).", "r²SCAN+rVV10 single point of a molecule in our DFT code, with a search for lower electronic states (2 atoms): 20 s on 8 vCPUs (AMD EPYC).", "rev-vdW-DF2 single point of a molecule in our DFT code, with a search for lower electronic states (2 atoms): 19 s on 8 vCPUs (AMD EPYC).", "RPBE single point of a molecule in our DFT code, with a search for lower electronic states (2 atoms): 12 s on 8 vCPUs (AMD EPYC).", "HSE06-D3(BJ) single point of a molecule in our DFT code, with a search for lower electronic states (2 atoms): 16 s on 8 vCPUs (AMD EPYC).", "rev-vdW-DF2 single point in our DFT code, with a search for lower electronic states (160 atoms): 83 s on 16 vCPUs (AMD EPYC).", "RPBE single point in our DFT code, with a search for lower electronic states (160 atoms): 73 s on 16 vCPUs (AMD EPYC).", "HSE06-D3(BJ) single point in our DFT code, with a search for lower electronic states (160 atoms): 20 s on one H200.", "rev-vdW-DF2 single points on 2 structures in our DFT code, with a search for lower electronic states (160 atoms): 187 s on 16 vCPUs (AMD EPYC).", "RPBE single points on 2 structures in our DFT code, with a search for lower electronic states (160 atoms): 144 s on 16 vCPUs (AMD EPYC).", "HSE06-D3(BJ) single points on 2 structures in our DFT code, with a search for lower electronic states (160 atoms): 38 s on one H200.", "r²SCAN+rVV10 force constants by finite differences in our DFT code, 3 runs (158 to 160 atoms): 494 to 739 s each on 16 vCPUs (AMD EPYC).", "r²SCAN+rVV10 force constants by finite differences in our DFT code (2 atoms): 34 s on 8 vCPUs (AMD EPYC).", "single points of a molecule or a capped cluster in HSE06-D3(BJ), ωB97M-V, r²SCAN+rVV10, in a triple-zeta basis, in our DFT code, 4 runs (2 to 26 atoms): 5 to 57 s each on 8 vCPUs (AMD EPYC).", "CCSD(T) of a molecule or a capped cluster in a triple-zeta basis, with MP2 in a quadruple-zeta one, in our DFT code, 3 runs (24 to 26 atoms): 179 to 231 s each on 32 vCPUs (AMD EPYC).", "CCSD(T) of a molecule or a capped cluster in a triple-zeta basis, with MP2 in a quadruple-zeta one, in our DFT code (2 atoms): 6 s on 8 vCPUs (AMD EPYC)."]}